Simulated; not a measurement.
{"formula": "ZrNiH3", "space_group": "Cmcm", "property": "pair of antisites", "of": {"defect": "Ni and Zr on each other's sites", "ends_as": "another defect, in which an exchanged atom lies far from the site that it was given", "charge": 0}, "method": {"name": "r²SCAN supercell, relaxed in a fixed cell", "program": "dft", "known_error": "It wasn't checked against measurement; in our tests larger cells changed it by up to 0.52 eV, and may change it by more where the two atoms aren't neighbours or leave their sites."}, "notes": ["Two nearby atoms of unlike elements, from among Ni and Zr, were exchanged in a supercell of 100 atoms that repeats every 10.2 Å, and all atoms were relaxed in the fixed cell."], "caution": "Some of these results are doubtful; see the notes after them.", "values": {"energy_to_exchange_two_nearby_atoms_eV": 5.09}, "structure": {"cell": {"a": 3.503, "b": 10.458, "c": 4.3}, "sites": [["Zr", "4c", 0, 0.1386, 0.25], ["Ni", "4c", 0, 0.4306, 0.25], ["H", "4c", 0, 0.9308, 0.25], ["H", "8f", 0, 0.3133, 0.501]], "relaxed_in": "r²SCAN", "starting_structure": "a calculated one from the Materials Project"}, "ground_state": {"method": "r²SCAN", "program": "dft", "energy_above_hull_meV_per_atom": 0, "magnetic_order": "none"}, "notes_on_the_results": {"notes": ["The cheapest pair that stays exchanged is Ni–Zr (3.05 Å), whose exchange takes 5.09 eV.", "The exchanged Zr ends 1.0 Å from the site that it was given, so the energy is that of what the swap turns into, and not of a plain pair of antisites. The distances that shorten by 0.4 Å or more, to under 3.6 Å, are 2 Ni–Zr from 3.61 to 3.12 Å, 1 H–Ni from 2.17 to 1.68 Å, 4 H–Zr from 3.27 to 2.38 Å, 2 H–Zr from 3.70 to 3.09 Å, 2 H–Ni from 3.45 to 2.89 Å, 4 H–Ni from 3.98 to 3.51 Å and 12 more, which may include new bonds. In all, 1 Ni, 1 Zr and 2 H move by 0.6 to 1.0 Å.", "A learned potential (PET-OMat) gave DFT its first guess, and found no other low minimum by pushing the atoms around this pair, leaving aside any in which it goes back. Ni–Zr (2.87 Å) and Ni–Zr (2.79 Å) don't count, since on relaxing one of the two atoms goes back to its own site. But the exchange of Ni–Zr (2.87 Å) then leaves another defect, with an atom of Ni 2.5 Å from the nearest Ni site. That takes only about 3.2 eV, on the relaxation's k-points and with no further check, so the crystal may disorder more easily than its swap suggests."]}, "run_times": {"this_property": ["The learned potential PET-OMat, relaxations of a supercell with an antisite pair (100 atoms, 3 defect positions): 94 s on 16 vCPUs (AMD EPYC).", "r²SCAN relaxation in a fixed cell, 4 runs (100 atoms, 24 k-points): from 25 s (5 steps) to 5.4 min (20 steps) on 16 vCPUs, summing to 9.2 min.", "r²SCAN single point, 8 runs: from 35 s (10 atoms, 1,920 k-points) to 6.6 min (100 atoms, 192 k-points) on 16 vCPUs, summing to 18 min.", "r²SCAN single point (10 atoms, 240 k-points): 8 s on 4 vCPUs (Intel Xeon).", "Together these used 7.7 vCPU-hours.", "Its runs, timed or not, include those on the perfect crystal."]}}